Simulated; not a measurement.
{"formula": "Sr2Bi2O2Te3", "space_group": "C2/m", "property": "band gap", "method": {"name": "HSE06, without phonons or spin–orbit coupling, but for the values that name the coupling", "program": "dft", "known_error": "In our tests on 56 compounds of Tl, Pb or Bi, HSE06 without spin–orbit coupling missed the measured gap by 0.5 eV on average, and was usually too wide."}, "notes": ["HSE06's band edges were sought on its k-mesh, at points where the ground state's bands lie at or near their edges, and where its own levels pointed to a narrower gap. So a place that symmetry doesn't fix is usually taken from those bands, and is only rough.", "The change that spin–orbit coupling makes to the gap is from HSE06 made self-consistent with it.", "In our tests on 16 gaps under 4 eV, HSE06 with the coupling was 0.2 eV narrower than measured on average, and it can be 1 eV narrower in an ionic crystal.", "Coordinates of k are in the reciprocal axes of the conventional cell."], "values": {"band_gap_eV": 1.24, "gap_type": "indirect", "valence_top_at": "zone-boundary point k = (1, 0, 0)", "conduction_bottom_at": "near k = (0.93, 0.31, 0.07)", "least_direct_gap_eV": 1.63, "least_direct_gap_at": "zone-boundary point k = (1, 0, 0)", "band_gap_with_spin_orbit_eV": 0.84, "gap_type_with_spin_orbit": "direct, or nearly so", "least_direct_gap_with_spin_orbit_eV": 0.84}, "structure": {"cell": {"a": 14.221, "b": 4.276, "c": 9.644, "beta": 121.12}, "sites": [["Sr", "4i", 0.1212, 0, 0.4098], ["Bi", "4i", 0.3101, 0, 0.8599], ["O", "4i", 0.3119, 0, 0.6419], ["Te", "2a", 0, 0, 0], ["Te", "4i", 0.3726, 0, 0.2793]], "relaxed_in": "r²SCAN+rVV10", "starting_structure": "a calculated one, made by putting other elements into a structure from the Materials Project or the Crystallography Open Database and relaxing it with the learned potential PET-OMat"}, "ground_state": {"method": "r²SCAN+rVV10", "program": "dft", "energy_above_hull_meV_per_atom": 0, "band_gap_eV": 1.05, "band_gap_with_spin_orbit_eV": 0.71, "magnetic_order": "none"}, "run_times": {"this_property": ["HSE06 single point with band energies, 2 runs (9 atoms): 14 s (24 k-points, bands at 1 k-point) and 33 s (81 k-points, bands at 9 k-points) on 16 vCPUs (AMD EPYC).", "HSE06+SOC single point with band energies (9 atoms, 24 k-points, bands at 1 k-point): 2.3 min on 16 vCPUs (AMD EPYC).", "Together these used 49 vCPU-minutes."]}}